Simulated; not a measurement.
{"formula": "CaAg8Zn4", "space_group": "I4/mmm", "property": "electric field gradients and quadrupole couplings", "method": {"name": "r²SCAN", "program": "dft", "known_error": "In our tests on 74 crystals, 83 quadrupole couplings of various elements lay typically 10% from the measured ones, and within 25% four times in five, though small ones can be far off."}, "notes": ["The gradients are for atoms at rest. Vzz is the tensor's principal value of largest size. A coupling is the size of eQVzz/h, for the isotope's tabulated quadrupole moment Q (Stone, IAEA, INDC(NDS)-0833, 2021). A site's number counts its element's sites in the structure's order."], "caution": "Some of these results are doubtful; see the notes after them.", "values": {"sites": {"Ca": {"Vzz_1e21_V_per_m2": null}, "Ag1": {"Vzz_1e21_V_per_m2": 2.9, "asymmetry": 0.7}, "Ag2": {"Vzz_1e21_V_per_m2": -5.08, "asymmetry": 0.07}, "Zn": {"Vzz_1e21_V_per_m2": -2.49, "asymmetry": 0.61, "Vzz_axis": "at 41° to its shortest bond (to Zn)", "isotope": "67Zn", "quadrupole_coupling_size_MHz": 7.35, "highest_NQR_line_MHz": 2.07}}}, "structure": {"cell": {"a": 9.328, "c": 5.196}, "sites": [["Ca", "2a", 0, 0, 0], ["Ag", "8i", 0.3487, 0, 0], ["Ag", "8j", 0.2818, 0.5, 0], ["Zn", "8f", 0.25, 0.25, 0.25]], "relaxed_in": "r²SCAN", "starting_structure": "a calculated one from the Open Quantum Materials Database"}, "ground_state": {"method": "r²SCAN", "program": "dft", "energy_above_hull_meV_per_atom": 0, "magnetic_order": "none"}, "notes_on_the_results": {"notes": ["In 10²¹ V/m², Vzz comes out as +0.24 (asymmetry 0.00) at Ca. That isn't given as a value, since it changes much with the k-points.", "At Zn, a coarser mesh of k-points changes the gradient by 6%.", "At Ag1 and Ag2, a coarser mesh of k-points may change the gradient by up to a quarter, or by 0.04 × 10²¹ V/m² where it is small."]}, "run_times": {"this_property": ["r²SCAN single point with electric field gradients (13 atoms, 864 k-points): 14 s on 16 vCPUs (AMD EPYC).", "r²SCAN single point with electric field gradients (13 atoms, 384 k-points): 28 s on 4 vCPUs (AMD EPYC).", "Together these used 5.6 vCPU-minutes."]}}